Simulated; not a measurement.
{"formula": "Bi2Te2O5(TeO3)2", "space_group": "P2_1/c", "property": "electric field gradients and quadrupole couplings", "method": {"name": "r²SCAN", "program": "dft", "known_error": "In our tests on 74 crystals, 83 quadrupole couplings of various elements lay typically 10% from the measured ones, and within 25% four times in five, though small ones can be far off."}, "notes": ["The gradients are for atoms at rest. Vzz is the tensor's principal value of largest size. A coupling is the size of eQVzz/h, for the isotope's tabulated quadrupole moment Q (Stone, IAEA, INDC(NDS)-0833, 2021, and for Bi arXiv:2503.19488). A site's number counts its element's sites in the structure's order. The gradients are calculated with harder PAW data than usual, which can change the gradients at elements other than Bi by about a tenth.", "Spin–orbit coupling is left out, which can move the gradients at and beside Bi and Te. In our tests it moved some heavy elements' by next to nothing, and Bi's in Bi₂Se₃ by over half.", "The remaining notes are on the crystal's structure and ground state.", "Without spin–orbit coupling, the gap in r²SCAN of a compound of Pb, Bi or Po can be far wider than the real one, as it is in PbTe and Bi₂Te₃.", "With spin–orbit coupling a gap in r²SCAN is usually too narrow, so it needn't be nearer the real one than the gap without."], "caution": "Some of these results are doubtful; see the notes after them.", "values": {"sites": {"Bi1": {"Vzz_1e21_V_per_m2": -27.0, "asymmetry": 0.26, "Vzz_axis": "at 41° to its shortest bond (to O)", "isotope": "209Bi", "quadrupole_coupling_size_MHz": 276, "highest_NQR_line_MHz": 45.7}, "Bi2": {"Vzz_1e21_V_per_m2": -16.1, "asymmetry": 0.59, "Vzz_axis": "towards a neighbouring O", "isotope": "209Bi", "quadrupole_coupling_size_MHz": 165, "highest_NQR_line_MHz": 26.7}, "Te1": {"Vzz_1e21_V_per_m2": -50.1, "asymmetry": 0.21}, "Te2": {"Vzz_1e21_V_per_m2": -51.6, "asymmetry": 0.25}, "Te3": {"Vzz_1e21_V_per_m2": -51.5, "asymmetry": 0.42}, "Te4": {"Vzz_1e21_V_per_m2": -55.8, "asymmetry": 0.67}, "O1": {"Vzz_1e21_V_per_m2": 8.01, "asymmetry": 0.51, "isotope": "17O", "quadrupole_coupling_size_MHz": 4.96, "highest_NQR_line_MHz": 1.42}, "O2": {"Vzz_1e21_V_per_m2": 9.54, "asymmetry": 0.35, "isotope": "17O", "quadrupole_coupling_size_MHz": 5.9, "highest_NQR_line_MHz": 1.73}, "O3": {"Vzz_1e21_V_per_m2": 7.71, "asymmetry": 0.89, "isotope": "17O", "quadrupole_coupling_size_MHz": 4.77, "highest_NQR_line_MHz": 1.29}, "O4": {"Vzz_1e21_V_per_m2": 11.5, "asymmetry": 0.36, "isotope": "17O", "quadrupole_coupling_size_MHz": 7.14, "highest_NQR_line_MHz": 2.09}, "O5": {"Vzz_1e21_V_per_m2": 13.0, "asymmetry": 0.38, "isotope": "17O", "quadrupole_coupling_size_MHz": 8.06, "highest_NQR_line_MHz": 2.35}, "O6": {"Vzz_1e21_V_per_m2": 10.7, "asymmetry": 0.43, "isotope": "17O", "quadrupole_coupling_size_MHz": 6.65, "highest_NQR_line_MHz": 1.93}, "O7": {"Vzz_1e21_V_per_m2": 10.9, "asymmetry": 0.72, "isotope": "17O", "quadrupole_coupling_size_MHz": 6.74, "highest_NQR_line_MHz": 1.87}, "O8": {"Vzz_1e21_V_per_m2": 10.8, "asymmetry": 0.66, "isotope": "17O", "quadrupole_coupling_size_MHz": 6.71, "highest_NQR_line_MHz": 1.88}, "O9": {"Vzz_1e21_V_per_m2": 10.8, "asymmetry": 0.37, "isotope": "17O", "quadrupole_coupling_size_MHz": 6.69, "highest_NQR_line_MHz": 1.96}, "O10": {"Vzz_1e21_V_per_m2": 11.4, "asymmetry": 0.23, "isotope": "17O", "quadrupole_coupling_size_MHz": 7.07, "highest_NQR_line_MHz": 2.1}, "O11": {"Vzz_1e21_V_per_m2": 10.9, "asymmetry": 0.44, "isotope": "17O", "quadrupole_coupling_size_MHz": 6.74, "highest_NQR_line_MHz": 1.95}}}, "structure": {"cell": {"a": 7.019, "b": 8.015, "c": 19.64, "beta": 105.76}, "sites": [["Bi", "4e", 0.143, 0.1183, 0.0778], ["Bi", "4e", 0.347, 0.6106, 0.915], ["Te", "4e", 0.0351, 0.1643, 0.2542], ["Te", "4e", 0.1827, 0.6431, 0.0722], ["Te", "4e", 0.3395, 0.1197, 0.926], ["Te", "4e", 0.4874, 0.0846, 0.7424], ["O", "4e", 0.0571, 0.6762, 0.9702], ["O", "4e", 0.0637, 0.6466, 0.3444], ["O", "4e", 0.0991, 0.0717, 0.958], ["O", "4e", 0.2062, 0.5226, 0.7666], ["O", "4e", 0.2077, 0.154, 0.7493], ["O", "4e", 0.2439, 0.169, 0.3925], ["O", "4e", 0.321, 0.6544, 0.5836], ["O", "4e", 0.3673, 0.519, 0.0373], ["O", "4e", 0.3856, 0.6033, 0.1885], ["O", "4e", 0.4616, 0.1724, 0.0218], ["O", "4e", 0.4765, 0.224, 0.6649]], "relaxed_in": "r²SCAN", "starting_structure": "a measured one from the Crystallography Open Database"}, "ground_state": {"method": "r²SCAN", "program": "dft", "energy_above_hull_meV_per_atom": 0, "magnetic_order": "none"}, "notes_on_the_results": {"notes": ["By Löwdin's projections, Bi1's p orbital along the axis of Vzz holds 0.58 electrons, and the two across it 0.50 each on average; Bi2's p orbital along the axis of Vzz holds 0.53 electrons, and the two across it 0.49 each on average. These counts move charge from anions to cations, so they compare only between sites with like neighbours, and to about 0.03 electron. In our tests an imbalance of under 0.2 electron followed the gradient poorly.", "Where the asymmetry is near 1, Vzz's sign and axis say little.", "The remaining notes are on the crystal's structure and ground state.", "The ground state's band edges weren't searched for again with spin–orbit coupling, so its gap with that may be too wide."]}, "run_times": {"this_property": ["r²SCAN single point with electric field gradients (68 atoms, 40 k-points, 800 eV cutoff): 2.3 min on 16 vCPUs (AMD EPYC).", "r²SCAN single point (68 atoms, 40 k-points): 64 s on 16 vCPUs (AMD EPYC).", "Together these used 54 vCPU-minutes."]}}